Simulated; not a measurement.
{"formula": "LaInGeS4", "space_group": "P2_1", "property": "Bader charges", "method": {"name": "r²SCAN+rVV10, with Bader's analysis of the density", "program": "our DFT code", "known_error": "In our tests on over 100 crystals, our DFT code's and VASP's mean charges of an element differed by 0.01 e in the median, and by about 0.3 e at most, in perchlorates, where our DFT code's match a calculation with all the electrons."}, "notes": ["Sites are numbered by element in the order of the structure's list, and are given only where an element's atoms differ by 0.05 e or more.", "A Bader charge is not an oxidation state: in a salt it's usually smaller, and in an alloy it also counts how the atoms share the space.", "Our own script averages the atoms' charges, and gives any maximum of the density on a bond between two like atoms of a non-metal or metalloid to those atoms.", "The remaining notes are on the crystal's structure and ground state.", "The gap in r²SCAN+rVV10 is typically 20 to 30% too narrow, by our tests."], "caution": "The crystal's structure or ground state is in some doubt; see the notes after the results.", "structure": {"cell": {"a": 6.658, "b": 6.712, "c": 8.517, "beta": 107.42}, "sites": [["La", "2a", 0.2355, 0, 0.0554], ["In", "2a", 0.2801, 0.0933, 0.5676], ["Ge", "2a", 0.2111, 0.5316, 0.8064], ["S", "2a", 0.0244, 0.2744, 0.2364], ["S", "2a", 0.0147, 0.2599, 0.7778], ["S", "2a", 0.4046, 0.5675, 0.0688], ["S", "2a", 0.4103, 0.5181, 0.6423]], "relaxed_in": "r²SCAN+rVV10", "starting_structure": "a calculated one from the Open Quantum Materials Database"}, "values": {"mean_charges_e": {"La": 1.95, "In": 0.74, "Ge": 1.36, "S": -1.01}, "charges_of_unlike_sites_e": {"S1": -1.01, "S2": -1.02, "S3": -1.06, "S4": -0.98}, "mean_basin_volumes_Å3": {"La": 21.1, "In": 29.3, "Ge": 12.4, "S": 29.7}}, "ground_state": {"method": "r²SCAN+rVV10", "program": "our DFT code", "energy_above_hull_meV_per_atom": 126, "magnetic_order": "none"}, "notes_on_the_results": {"notes": ["The remaining notes are on the crystal's structure and ground state.", "The crystal's relaxation moved far from the starting structure."]}, "run_times": {"this_property": ["Our DFT code, r²SCAN+rVV10 single point with Bader charges (14 atoms, 120 k-points): 22 s on 16 vCPUs (AMD EPYC)."]}}